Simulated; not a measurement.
{"formula": "Ca5Ge2N6", "space_group": "C2/c", "property": "refractive index and optical absorption", "method": {"name": "r²SCAN by independent particles, moved to HSE06's gap, without excitons, local fields, phonons or spin–orbit coupling", "program": "dft", "known_error": "In our tests on 54 crystals with direct gaps over 1.2 eV, it missed the refractive index measured below the gap by 3% on average, while Abbe numbers were about a quarter too high, and absorption near the edge was often only half the measured."}, "notes": ["The onsets share the error of HSE06's gap. In our tests on 150 semiconductors to which it gave 1 to 4 eV, HSE06 missed the measured gap by 0.3 eV on average, and was up to about 1 eV too narrow in ionic ones.", "The remaining notes are on the crystal's structure and ground state.", "The gap in r²SCAN is typically 20 to 30% too narrow, by our tests."], "values": {"refractive_index_at_long_wavelengths": 2.22, "electronic_permittivity": 4.92, "refractive_index_at_589_nm": 2.31, "refractive_index_at_589_nm_by_polarisation": {"at 3° from c": 2.29, "along b": 2.31, "nearly perpendicular to the bc plane": 2.34}, "birefringence_at_long_wavelengths": 0.038, "birefringence_at_589_nm": 0.051, "abbe_number": 17, "onset_of_direct_absorption_at_1_per_μm_eV": 3.58, "onset_above_band_gap_eV": 0.39, "onset_of_direct_absorption_at_10_per_μm_eV": 4.0, "direct_absorption_at_589_nm_per_μm": 0, "efficiency_of_an_ideal_solar_cell_0.5_μm_thick_by_direct_absorption_percent": 1.1}, "structure": {"cell": {"a": 10.171, "b": 6.001, "c": 12.987, "beta": 99.45}, "sites": [["Ca", "4e", 0, 0.1219, 0.25], ["Ca", "8f", 0.0753, 0.2466, 0.0055], ["Ca", "8f", 0.1513, 0.4084, 0.7157], ["Ge", "8f", 0.2199, 0.3731, 0.4201], ["N", "8f", 0.0495, 0.4587, 0.3707], ["N", "8f", 0.1522, 0.0286, 0.6553], ["N", "8f", 0.2284, 0.0482, 0.4363]], "relaxed_in": "r²SCAN", "starting_structure": "a calculated one from the Materials Project"}, "ground_state": {"method": "r²SCAN", "program": "dft", "energy_above_hull_meV_per_atom": 14, "magnetic_order": "none"}, "notes_on_the_results": {"notes": ["Every transition is moved up by 0.66 eV, which makes the least direct gap 3.36 eV, as in HSE06. The band gap in HSE06 is 3.19 eV, and without phonons nothing is absorbed between the two.", "The transition across r²SCAN's least direct gap, at Γ, is allowed: its Kane energy 2|p|²/m is 1.51 eV, as a mean over polarisations. That is summed over the 2 transitions within about 0.03 eV of the lowest.", "Some polarisation reaches 1 per μm at 3.41 eV, and at 3.70 eV all of them do, a spread of 0.29 eV. The first polarisation lies at 23° from c and the last at 8° from a, 84° apart.", "Up to 10 eV, the mean ε₂, smoothed, has peaks of 6.1 at 5.5 eV and 5.8 at 7.1 eV.", "Sunlight (AM1.5G) offers 1.1 mA/cm² above the band gap of 3.19 eV, of which a film 500 nm thick on a mirror, with no reflection at its front, absorbs 0.4 by direct transitions. With only the radiative loss of a perfect absorber with that gap, a film's efficiency would be 1.1%.", "The remaining notes are on the crystal's structure and ground state.", "The crystal lies 14 meV per atom above another structure of this formula, one built by analogy with a form of Ca₅Si₂N₆, in space group C2/m."]}, "run_times": {"this_property": ["HSE06 single point with band energies (26 atoms, 30 k-points, bands at 5 k-points): 44 s on 16 vCPUs (AMD EPYC).", "r²SCAN single point with independent-particle optics (26 atoms, 50 k-points, 132 empty bands): 17 min on 4 vCPUs (AMD EPYC).", "r²SCAN single point with independent-particle optics (26 atoms, 50 k-points, 1 k-point for the optics, 92 empty bands): 15 s on 16 vCPUs (AMD EPYC).", "Together these used 83 vCPU-minutes."]}}